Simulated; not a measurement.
{"material": "amorphous Hf₀.₇Ga₀.₃O₁.₈₅ on InGaP₂", "family": "amorphous insulators on silicon, germanium and other cubic channels", "design": {"channel": "InGaP2", "host": "Hf", "guest": "Ga", "share": 0.3, "nitrogen": 0}, "what": "one periodic stack of amorphous Hf₀.₇Ga₀.₃O₁.₈₅ and InGaP₂(001), with two interfaces", "formula": "Ga38Hf33In24O99P40", "method": "A stack is periodic, with two abrupt interfaces on InGaP₂(001), and has no native oxide, interlayer, hydrogen or fixed charge. Both of the channel's faces end in Ga and In. The insulator has just enough extra anions to take the electrons of the faces' cut bonds. The channel is an unstrained, ordered cell of eight atoms, and not a random alloy. The insulator was melted and quenched between the faces by the learned potential PET-MAD, with every mass set to 25 u, under restraints that keep the channel whole, its back bonds free of anions, the anions apart and the film unpolarised. Then r²SCAN relaxed it for up to about eight steps at one k-point, with the channel's inner planes held, and lined up the two sides by the potentials at their atoms. The insulator's edges are medians over 6 cells of the glass alone, which PET-MAD quenched and r²SCAN relaxed. They are from PBE0 with 1/ε∞ of exact exchange, in one snapshot of PET-MAD's zero-point and 300 K vibrations. The channel's edges are HSE06's at r²SCAN's lattice, with the valence edge raised as spin–orbit coupling raises r²SCAN's. The code is our DFT code, but for the channel's lattice and spin–orbit shift and the glass's ε∞, which are VASP's.", "check_against_measurements": {"summary": "This method failed its check, against internal photoemission from one group on 12 channels and photoemission from seven groups on silicon. Between channels, a change in the insulator's conduction edge over the channel's valence edge was 0.68 eV off (root mean square), where 0.5 was allowed and predicting no change gives 0.70. A change of insulator was 0.69 eV off for electrons, against 0.64, and 0.87 for holes, against 0.92. Without silica, both were about twice as far off as predicting no change. Against internal photoemission, the conduction edges of insulators other than silica lay 0.5 eV too low on silicon, on average, and 0.5 eV too high on germanium. Barriers for holes were 0.7 eV too high on average, and Al₂O₃'s and HfO₂'s on silicon 0.9 to 2.3 eV too high. Nine of the alloy channels weren't compared, SiGe among them. The channel's gap, which the barrier for electrons subtracts, is unchecked, as are the density, the permittivity and the bonds.", "properties": {}}, "caveats": ["The potential feels no long-range field, and it sets where the ions near the interface end up, and so the interface's dipole. Melting eight pairs again in r²SCAN moved their mean barriers by up to 0.7 eV, and the standard errors leave that out.", "A stack has a gap if r²SCAN gives it over 0.3 eV at its one k-point. The others are averaged in, and the mean is unsound if they are the majority.", "By our own rule, a cell is partly crystallised if its cations' strongest Bragg peak is over half a perfect crystal's. Glassy ones have 0.15 to 0.4 of it, and some lie between.", "The hybrid's gaps of these glasses can miss those of real films by about 2 eV either way. Silica's is 9.9 eV against a measured 8.9 (Afanas'ev and Stesmans, 2000)."], "this_stack": {"electron_barrier_ev": 1.668, "hole_barrier_ev": 2.559, "r2scan_gap_at_one_k_point_ev": 1.735}, "mean_of_all_stacks": {"electron_barrier_ev": 1.644, "hole_barrier_ev": 2.582, "percent_with_a_gap": 100.0}, "partly_crystallised": false, "strongest_bragg_peak_of_the_cations": 0.273, "mean_atom_of_the_channel_faces": {"bonds_to_insulator_anions": 2.25, "bonds_to_insulator_cations": 0.312, "bonds_along_the_face": 0.0, "share_with_under_four_bonds": 0.0}, "largest_force_left_ev_angstrom": 0.123, "quench_ps": 14.1, "structure_from_learned_potential": {"lattice_angstrom": [[11.355, 0.0, 0.0], [0.0, 11.355, 0.0], [0.0, 0.0, 30.743]], "sites_fractional": [["Ga", 0.0458, 0.0039, 0.4555], ["In", 0.2629, 0.2671, 0.4637], ["Ga", 0.017, 0.527, 0.4635], ["In", 0.2659, 0.7444, 0.469], ["Ga", 0.4825, 0.9958, 0.4533], ["In", 0.7102, 0.182, 0.4618], ["Ga", 0.5123, 0.4941, 0.4568], ["In", 0.734, 0.7338, 0.468], ["P", 0.1136, 0.381, 0.4194], ["P", 0.3873, 0.1395, 0.4112], ["P", 0.1333, 0.8588, 0.4129], ["P", 0.3909, 0.6229, 0.4167], ["P", 0.6296, 0.3601, 0.4165], ["P", 0.8908, 0.1113, 0.4189], ["P", 0.6102, 0.8636, 0.4164], ["P", 0.8874, 0.6375, 0.4183], ["Ga", 0.9993, 0.2506, 0.3719], ["In", 0.2544, 0.0034, 0.3689], ["Ga", 0.0011, 0.7533, 0.3689], ["In", 0.2493, 0.5003, 0.3706], ["Ga", 0.5056, 0.2551, 0.3673], ["In", 0.7489, 0.993, 0.3703], ["Ga", 0.4985, 0.7472, 0.3685], ["In", 0.7576, 0.5022, 0.3713], ["P", 0.1144, 0.125, 0.3232], ["P", 0.3856, 0.375, 0.3232], ["P", 0.1144, 0.625, 0.3232], ["P", 0.3856, 0.875, 0.3232], ["P", 0.6144, 0.125, 0.3232], ["P", 0.8856, 0.375, 0.3232], ["P", 0.6144, 0.625, 0.3232], ["P", 0.8856, 0.875, 0.3232], ["Ga", 0.0, 0.0, 0.277], ["In", 0.25, 0.25, 0.277], ["Ga", 0.0, 0.5, 0.277], ["In", 0.25, 0.75, 0.277], ["Ga", 0.5, 0.0, 0.277], ["In", 0.75, 0.25, 0.277], ["Ga", 0.5, 0.5, 0.277], ["In", 0.75, 0.75, 0.277], ["P", 0.1144, 0.375, 0.2308], ["P", 0.3856, 0.125, 0.2308], ["P", 0.1144, 0.875, 0.2308], ["P", 0.3856, 0.625, 0.2308], ["P", 0.6144, 0.375, 0.2308], ["P", 0.8856, 0.125, 0.2308], ["P", 0.6144, 0.875, 0.2308], ["P", 0.8856, 0.625, 0.2308], ["Ga", 0.0, 0.25, 0.1847], ["In", 0.25, 0.0, 0.1847], ["Ga", 0.0, 0.75, 0.1847], ["In", 0.25, 0.5, 0.1847], ["Ga", 0.5, 0.25, 0.1847], ["In", 0.75, 0.0, 0.1847], ["Ga", 0.5, 0.75, 0.1847], ["In", 0.75, 0.5, 0.1847], ["P", 0.1144, 0.125, 0.1385], ["P", 0.3856, 0.375, 0.1385], ["P", 0.1144, 0.625, 0.1385], ["P", 0.3856, 0.875, 0.1385], ["P", 0.6144, 0.125, 0.1385], ["P", 0.8856, 0.375, 0.1385], ["P", 0.6144, 0.625, 0.1385], ["P", 0.8856, 0.875, 0.1385], ["Ga", 0.9958, 0.0064, 0.0897], ["In", 0.2395, 0.2586, 0.0914], ["Ga", 0.9943, 0.4983, 0.0925], ["In", 0.2474, 0.7552, 0.0936], ["Ga", 0.5021, 0.998, 0.0935], ["In", 0.7529, 0.2515, 0.0892], ["Ga", 0.4973, 0.5053, 0.0929], ["In", 0.7474, 0.7539, 0.0886], ["P", 0.0941, 0.3721, 0.0438], ["P", 0.3801, 0.1208, 0.0511], ["P", 0.1142, 0.8784, 0.0455], ["P", 0.3868, 0.6367, 0.0469], ["P", 0.6078, 0.3834, 0.0456], ["P", 0.8927, 0.1356, 0.0381], ["P", 0.6141, 0.8886, 0.0417], ["P", 0.8798, 0.616, 0.0442], ["Ga", 0.9851, 0.2623, 0.9757], ["In", 0.2659, 0.9881, 0.0019], ["Ga", 0.0069, 0.7401, 0.003], ["In", 0.2203, 0.5271, 0.0141], ["Ga", 0.4976, 0.2399, 0.0078], ["In", 0.7322, 0.0372, 0.9945], ["Ga", 0.4887, 0.7692, 0.9971], ["In", 0.7468, 0.4913, 0.9936], ["O", 0.0288, 0.5366, 0.7177], ["Hf", 0.7604, 0.8383, 0.7011], ["Ga", 0.4891, 0.4468, 0.6252], ["O", 0.0269, 0.9222, 0.9073], ["Ga", 0.5636, 0.6604, 0.6653], ["O", 0.6013, 0.0474, 0.4931], ["O", 0.708, 0.2427, 0.8925], ["O", 0.8104, 0.0811, 0.7603], ["O", 0.6799, 0.481, 0.9285], ["O", 0.4694, 0.5224, 0.677], ["O", 0.8928, 0.8231, 0.9762], ["O", 0.2016, 0.1117, 0.7584], ["O", 0.267, 0.4705, 0.8745], ["O", 0.8876, 0.0451, 0.5714], ["Hf", 0.1791, 0.2771, 0.7967], ["O", 0.6394, 0.8155, 0.641], ["Hf", 0.6376, 0.6459, 0.9028], ["O", 0.2095, 0.7607, 0.8083], ["Hf", 0.1544, 0.2116, 0.699], ["O", 0.1283, 0.6184, 0.4937], ["O", 0.8467, 0.8349, 0.6063], ["O", 0.4656, 0.8752, 0.8578], ["Hf", 0.2604, 0.9979, 0.6322], ["O", 0.3457, 0.3428, 0.7974], ["O", 0.1234, 0.7578, 0.7301], ["O", 0.399, 0.1401, 0.5127], ["O", 0.903, 0.821, 0.8481], ["O", 0.9424, 0.1643, 0.9274], ["Ga", 0.9634, 0.7189, 0.7371], ["O", 0.4985, 0.6423, 0.6016], ["Ga", 0.2459, 0.0159, 0.5115], ["O", 0.0269, 0.2619, 0.7591], ["O", 0.9895, 0.6489, 0.791], ["O", 0.7672, 0.0024, 0.9292], ["O", 0.1009, 0.4457, 0.7974], ["O", 0.3304, 0.5759, 0.7995], ["O", 0.7268, 0.015, 0.8446], ["Hf", 0.9661, 0.0579, 0.6313], ["Hf", 0.855, 0.6557, 0.6198], ["Hf", 0.2543, 0.7335, 0.6808], ["O", 0.0626, 0.6573, 0.8759], ["Hf", 0.384, 0.4375, 0.7374], ["O", 0.6587, 0.0119, 0.5902], ["Hf", 0.9671, 0.8809, 0.557], ["O", 0.6065, 0.339, 0.6436], ["O", 0.5307, 0.7313, 0.7852], ["Hf", 0.8098, 0.1522, 0.7039], ["O", 0.9337, 0.5, 0.6314], ["O", 0.3541, 0.9168, 0.4817], ["O", 0.381, 0.3163, 0.6123], ["O", 0.8327, 0.202, 0.6335], ["O", 0.8272, 0.6633, 0.9083], ["Ga", 0.5927, 0.9761, 0.6539], ["Hf", 0.1538, 0.3006, 0.5902], ["Hf", 0.6978, 0.8428, 0.572], ["O", 0.4584, 0.2994, 0.7123], ["O", 0.5303, 0.4734, 0.7807], ["O", 0.1338, 0.252, 0.9462], ["O", 0.4167, 0.3883, 0.4864], ["O", 0.0028, 0.2769, 0.5654], ["O", 0.4965, 0.0572, 0.9017], ["Hf", 0.8723, 0.9752, 0.8061], ["Hf", 0.0888, 0.8351, 0.853], ["O", 0.9895, 0.7007, 0.5696], ["O", 0.3648, 0.8806, 0.771], ["O", 0.6713, 0.8207, 0.8999], ["Hf", 0.0939, 0.1005, 0.899], ["Ga", 0.4927, 0.8281, 0.7392], ["O", 0.4529, 0.0289, 0.6267], ["O", 0.9913, 0.132, 0.6913], ["O", 0.6036, 0.9245, 0.7151], ["O", 0.0857, 0.927, 0.511], ["Hf", 0.9493, 0.4187, 0.7561], ["O", 0.1577, 0.6368, 0.6375], ["O", 0.8717, 0.375, 0.9621], ["O", 0.711, 0.5625, 0.6443], ["O", 0.1617, 0.1102, 0.474], ["O", 0.2241, 0.9191, 0.692], ["O", 0.6154, 0.174, 0.9735], ["O", 0.2828, 0.7558, 0.891], ["O", 0.5252, 0.4437, 0.5651], ["Hf", 0.1996, 0.6111, 0.9122], ["Hf", 0.4758, 0.2102, 0.6606], ["O", 0.4545, 0.319, 0.8819], ["Hf", 0.4902, 0.0351, 0.5542], ["O", 0.8052, 0.8474, 0.5185], ["O", 0.3049, 0.8184, 0.6228], ["Hf", 0.4226, 0.4517, 0.8406], ["O", 0.2292, 0.3438, 0.7314], ["O", 0.1862, 0.2268, 0.8621], ["O", 0.8355, 0.3359, 0.706], ["Hf", 0.3468, 0.9355, 0.9041], ["O", 0.7128, 0.6339, 0.8363], ["O", 0.8906, 0.7196, 0.6813], ["O", 0.83, 0.9851, 0.6721], ["O", 0.0734, 0.9277, 0.6086], ["O", 0.2674, 0.5809, 0.719], ["Ga", 0.5981, 0.5807, 0.5539], ["O", 0.1262, 0.3528, 0.6552], ["O", 0.2617, 0.4739, 0.952], ["O", 0.7973, 0.2255, 0.5175], ["O", 0.5201, 0.8517, 0.5538], ["O", 0.2368, 0.0454, 0.9384], ["Hf", 0.7455, 0.1731, 0.5768], ["O", 0.297, 0.7109, 0.5394], ["Hf", 0.8538, 0.844, 0.9155], ["O", 0.8841, 0.4431, 0.8645], ["O", 0.6324, 0.1258, 0.6757], ["O", 0.8064, 0.5031, 0.7751], ["Ga", 0.6057, 0.9527, 0.8763], ["O", 0.3048, 0.0028, 0.5666], ["Hf", 0.4241, 0.302, 0.544], ["O", 0.1656, 0.4711, 0.5772], ["Ga", 0.5466, 0.2116, 0.9172], ["O", 0.5627, 0.1984, 0.5674], ["Ga", 0.8884, 0.3576, 0.5378], ["O", 0.7704, 0.3656, 0.5801], ["O", 0.4861, 0.6128, 0.8644], ["Hf", 0.1663, 0.6043, 0.7742], ["O", 0.3075, 0.1393, 0.6738], ["O", 0.0497, 0.9277, 0.7953], ["Ga", 0.8165, 0.1185, 0.8891], ["Hf", 0.7764, 0.3944, 0.6449], ["O", 0.384, 0.8704, 0.9666], ["O", 0.409, 0.2623, 0.9576], ["Hf", 0.3885, 0.741, 0.8258], ["O", 0.851, 0.8345, 0.756], ["O", 0.134, 0.1366, 0.6254], ["Ga", 0.0809, 0.5063, 0.6608], ["O", 0.5675, 0.6728, 0.9609], ["O", 0.2483, 0.2833, 0.5354], ["Hf", 0.1477, 0.6291, 0.5609], ["Hf", 0.2794, 0.3231, 0.9184], ["Ga", 0.7953, 0.3783, 0.9074], ["O", 0.7298, 0.6628, 0.5684], ["O", 0.4332, 0.752, 0.6909], ["Hf", 0.889, 0.6093, 0.8485], ["O", 0.1243, 0.6555, 0.9714], ["O", 0.9116, 0.4793, 0.5037], ["O", 0.2134, 0.9699, 0.8605], ["O", 0.6613, 0.6842, 0.7173], ["Hf", 0.6544, 0.5943, 0.7766], ["Hf", 0.2, 0.9341, 0.7591], ["O", 0.603, 0.5998, 0.4936], ["O", 0.9468, 0.0902, 0.85], ["Ga", 0.4023, 0.763, 0.5805]]}, "structure_after_r2scan": {"lattice_angstrom": [[11.355, 0.0, 0.0], [0.0, 11.355, 0.0], [0.0, 0.0, 30.743]], "sites_fractional": [["Ga", 0.045, 0.0055, 0.456], ["In", 0.2621, 0.2671, 0.4662], ["Ga", 0.0125, 0.5246, 0.4632], ["In", 0.2608, 0.7431, 0.4704], ["Ga", 0.4803, 0.9912, 0.4544], ["In", 0.7033, 0.1765, 0.4622], ["Ga", 0.5093, 0.4942, 0.4575], ["In", 0.733, 0.7309, 0.4685], ["P", 0.1122, 0.3786, 0.42], ["P", 0.386, 0.1388, 0.4129], ["P", 0.1305, 0.8582, 0.4135], ["P", 0.3882, 0.6239, 0.4173], ["P", 0.6259, 0.3579, 0.4173], ["P", 0.8888, 0.1127, 0.4198], ["P", 0.6093, 0.8614, 0.4169], ["P", 0.8853, 0.6369, 0.418], ["Ga", 0.999, 0.2505, 0.3718], ["In", 0.2536, 0.0026, 0.3694], ["Ga", 0.0001, 0.7525, 0.3686], ["In", 0.2481, 0.4988, 0.3711], ["Ga", 0.5032, 0.2532, 0.3675], ["In", 0.7489, 0.9925, 0.3707], ["Ga", 0.4973, 0.7461, 0.3685], ["In", 0.755, 0.4994, 0.3718], ["P", 0.1144, 0.125, 0.3232], ["P", 0.3856, 0.375, 0.3232], ["P", 0.1144, 0.625, 0.3232], ["P", 0.3856, 0.875, 0.3232], ["P", 0.6144, 0.125, 0.3232], ["P", 0.8856, 0.375, 0.3232], ["P", 0.6144, 0.625, 0.3232], ["P", 0.8856, 0.875, 0.3232], ["Ga", 0.0, 0.0, 0.277], ["In", 0.25, 0.25, 0.277], ["Ga", 0.0, 0.5, 0.277], ["In", 0.25, 0.75, 0.277], ["Ga", 0.5, 0.0, 0.277], ["In", 0.75, 0.25, 0.277], ["Ga", 0.5, 0.5, 0.277], ["In", 0.75, 0.75, 0.277], ["P", 0.1144, 0.375, 0.2308], ["P", 0.3856, 0.125, 0.2308], ["P", 0.1144, 0.875, 0.2308], ["P", 0.3856, 0.625, 0.2308], ["P", 0.6144, 0.375, 0.2308], ["P", 0.8856, 0.125, 0.2308], ["P", 0.6144, 0.875, 0.2308], ["P", 0.8856, 0.625, 0.2308], ["Ga", 0.0, 0.25, 0.1847], ["In", 0.25, 0.0, 0.1847], ["Ga", 0.0, 0.75, 0.1847], ["In", 0.25, 0.5, 0.1847], ["Ga", 0.5, 0.25, 0.1847], ["In", 0.75, 0.0, 0.1847], ["Ga", 0.5, 0.75, 0.1847], ["In", 0.75, 0.5, 0.1847], ["P", 0.1144, 0.125, 0.1385], ["P", 0.3856, 0.375, 0.1385], ["P", 0.1144, 0.625, 0.1385], ["P", 0.3856, 0.875, 0.1385], ["P", 0.6144, 0.125, 0.1385], ["P", 0.8856, 0.375, 0.1385], ["P", 0.6144, 0.625, 0.1385], ["P", 0.8856, 0.875, 0.1385], ["Ga", 0.9948, 0.0071, 0.0898], ["In", 0.2398, 0.2582, 0.0915], ["Ga", 0.9941, 0.4976, 0.0922], ["In", 0.2471, 0.7554, 0.0936], ["Ga", 0.5019, 0.9982, 0.0935], ["In", 0.7516, 0.2531, 0.0889], ["Ga", 0.4967, 0.506, 0.0927], ["In", 0.748, 0.7537, 0.0888], ["P", 0.094, 0.3709, 0.0438], ["P", 0.3804, 0.1212, 0.0512], ["P", 0.113, 0.8786, 0.0459], ["P", 0.3866, 0.6372, 0.0467], ["P", 0.6075, 0.3859, 0.0451], ["P", 0.8926, 0.1369, 0.0386], ["P", 0.615, 0.8888, 0.0422], ["P", 0.8787, 0.6153, 0.0443], ["Ga", 0.9844, 0.2653, 0.9765], ["In", 0.2679, 0.9857, 0.0027], ["Ga", 0.0049, 0.7406, 0.0034], ["In", 0.2179, 0.5291, 0.0145], ["Ga", 0.4975, 0.2411, 0.008], ["In", 0.7317, 0.0377, 0.9952], ["Ga", 0.4928, 0.7674, 0.9975], ["In", 0.7421, 0.4981, 0.9923], ["O", 0.0241, 0.5374, 0.7167], ["Hf", 0.7569, 0.8381, 0.7035], ["Ga", 0.4918, 0.4465, 0.6261], ["O", 0.0252, 0.9214, 0.9089], ["Ga", 0.5623, 0.66, 0.666], ["O", 0.5962, 0.0419, 0.4956], ["O", 0.7082, 0.2415, 0.8936], ["O", 0.8075, 0.0765, 0.7608], ["O", 0.6777, 0.4787, 0.9273], ["O", 0.4707, 0.52, 0.6787], ["O", 0.8889, 0.8225, 0.9772], ["O", 0.1984, 0.1103, 0.7591], ["O", 0.2656, 0.4709, 0.8752], ["O", 0.8824, 0.0425, 0.5716], ["Hf", 0.1792, 0.2757, 0.7961], ["O", 0.6388, 0.8119, 0.642], ["Hf", 0.6361, 0.645, 0.9029], ["O", 0.2055, 0.7624, 0.809], ["Hf", 0.148, 0.2097, 0.6991], ["O", 0.1235, 0.615, 0.4941], ["O", 0.8433, 0.8361, 0.606], ["O", 0.4627, 0.8746, 0.8588], ["Hf", 0.257, 0.9979, 0.6332], ["O", 0.3433, 0.3437, 0.7977], ["O", 0.1196, 0.7565, 0.7307], ["O", 0.3945, 0.1423, 0.5146], ["O", 0.9023, 0.8187, 0.8493], ["O", 0.9413, 0.1661, 0.9285], ["Ga", 0.9602, 0.7117, 0.7359], ["O", 0.4925, 0.639, 0.6024], ["Ga", 0.2429, 0.0142, 0.5122], ["O", 0.027, 0.263, 0.7573], ["O", 0.985, 0.6429, 0.7905], ["O", 0.7672, 0.0024, 0.9303], ["O", 0.1009, 0.4442, 0.7965], ["O", 0.3266, 0.578, 0.8014], ["O", 0.7266, 0.0107, 0.8458], ["Hf", 0.9596, 0.0526, 0.6323], ["Hf", 0.8487, 0.6572, 0.6197], ["Hf", 0.2514, 0.7323, 0.6813], ["O", 0.0605, 0.6565, 0.8764], ["Hf", 0.3839, 0.4337, 0.7369], ["O", 0.6553, 0.0112, 0.5916], ["Hf", 0.9652, 0.8804, 0.5567], ["O", 0.6069, 0.3372, 0.6448], ["O", 0.5291, 0.7316, 0.7863], ["Hf", 0.8054, 0.151, 0.7048], ["O", 0.9278, 0.5025, 0.6325], ["O", 0.352, 0.9153, 0.4834], ["O", 0.3811, 0.3193, 0.614], ["O", 0.8305, 0.1991, 0.6347], ["O", 0.8253, 0.6628, 0.9092], ["Ga", 0.5918, 0.9734, 0.6544], ["Hf", 0.1436, 0.2961, 0.59], ["Hf", 0.6959, 0.8454, 0.5712], ["O", 0.4608, 0.2951, 0.7137], ["O", 0.5267, 0.475, 0.7817], ["O", 0.1336, 0.2536, 0.9467], ["O", 0.4151, 0.3902, 0.4881], ["O", 0.9975, 0.2678, 0.5625], ["O", 0.495, 0.0577, 0.9023], ["Hf", 0.8708, 0.972, 0.8068], ["Hf", 0.0879, 0.8365, 0.8543], ["O", 0.9863, 0.701, 0.5702], ["O", 0.3609, 0.8788, 0.7717], ["O", 0.6672, 0.8203, 0.9017], ["Hf", 0.0933, 0.1023, 0.8999], ["Ga", 0.4886, 0.827, 0.7398], ["O", 0.4498, 0.0265, 0.6284], ["O", 0.9861, 0.1234, 0.6926], ["O", 0.5998, 0.923, 0.7162], ["O", 0.0867, 0.9237, 0.5112], ["Hf", 0.9474, 0.4196, 0.756], ["O", 0.1577, 0.6348, 0.6379], ["O", 0.8698, 0.3783, 0.9631], ["O", 0.7063, 0.5615, 0.6444], ["O", 0.1582, 0.1119, 0.4763], ["O", 0.2199, 0.9185, 0.6927], ["O", 0.6139, 0.1727, 0.9741], ["O", 0.2779, 0.7579, 0.8922], ["O", 0.5305, 0.4414, 0.5661], ["Hf", 0.1974, 0.6113, 0.9125], ["Hf", 0.474, 0.2087, 0.6611], ["O", 0.4541, 0.3197, 0.8818], ["Hf", 0.4857, 0.0349, 0.5553], ["O", 0.8044, 0.8466, 0.5182], ["O", 0.3022, 0.8186, 0.6239], ["Hf", 0.4203, 0.4526, 0.8409], ["O", 0.2305, 0.3401, 0.7304], ["O", 0.1842, 0.2269, 0.8621], ["O", 0.8337, 0.3342, 0.7065], ["Hf", 0.3452, 0.9361, 0.905], ["O", 0.7113, 0.6334, 0.837], ["O", 0.8854, 0.7213, 0.681], ["O", 0.8221, 0.9826, 0.6729], ["O", 0.0688, 0.9256, 0.6089], ["O", 0.2656, 0.5804, 0.7201], ["Ga", 0.5927, 0.5826, 0.5541], ["O", 0.1158, 0.3493, 0.6557], ["O", 0.2607, 0.4748, 0.9529], ["O", 0.7875, 0.2244, 0.5175], ["O", 0.516, 0.8505, 0.5559], ["O", 0.235, 0.0449, 0.9397], ["Hf", 0.7437, 0.1719, 0.5777], ["O", 0.2925, 0.7068, 0.5408], ["Hf", 0.8515, 0.8441, 0.9163], ["O", 0.8849, 0.4431, 0.8655], ["O", 0.6297, 0.1235, 0.6768], ["O", 0.8012, 0.4984, 0.7755], ["Ga", 0.6027, 0.9517, 0.8769], ["O", 0.3004, 0.0044, 0.5678], ["Hf", 0.4238, 0.3037, 0.5457], ["O", 0.1393, 0.4685, 0.5796], ["Ga", 0.5453, 0.2124, 0.9175], ["O", 0.5595, 0.1968, 0.5696], ["Ga", 0.8836, 0.3536, 0.5361], ["O", 0.7732, 0.3625, 0.5811], ["O", 0.4831, 0.6136, 0.8658], ["Hf", 0.1647, 0.6045, 0.7749], ["O", 0.3036, 0.1402, 0.674], ["O", 0.0476, 0.929, 0.7966], ["Ga", 0.8162, 0.1172, 0.8899], ["Hf", 0.7759, 0.3935, 0.6456], ["O", 0.3861, 0.8687, 0.9672], ["O", 0.4093, 0.2646, 0.958], ["Hf", 0.3857, 0.7414, 0.8261], ["O", 0.8495, 0.8292, 0.7578], ["O", 0.1269, 0.135, 0.6265], ["Ga", 0.0772, 0.505, 0.6593], ["O", 0.5787, 0.668, 0.964], ["O", 0.2469, 0.2915, 0.5377], ["Hf", 0.1409, 0.6253, 0.5609], ["Hf", 0.2787, 0.325, 0.9189], ["Ga", 0.7957, 0.377, 0.908], ["O", 0.7238, 0.6651, 0.5685], ["O", 0.4304, 0.7495, 0.6917], ["Hf", 0.888, 0.6092, 0.8492], ["O", 0.1224, 0.656, 0.9719], ["O", 0.9047, 0.4774, 0.5028], ["O", 0.211, 0.972, 0.8617], ["O", 0.6594, 0.6821, 0.7184], ["Hf", 0.6523, 0.5933, 0.7773], ["Hf", 0.1963, 0.933, 0.7596], ["O", 0.5988, 0.6014, 0.4939], ["O", 0.9454, 0.0881, 0.8511], ["Ga", 0.3976, 0.7612, 0.5814]]}, "definitions": "The barrier for holes is the channel's valence edge less the insulator's, and that for electrons is the insulator's conduction edge less the channel's. By our own rule, the glass's valence edge passes over one filled level for every 20 anions, which in oxides usually puts it 0.2 to 0.7 eV under the highest, and with nitrogen can put it further. Its conduction edge passes over up to as many empty levels that are spread over fewer than ten atoms.", "run_times": ["r²SCAN and HSE06 on the channel's crystal in our DFT code (8 atoms): 85 s on 16 vCPUs (Intel Xeon).", "melt, quench and vibrations of the glass with PET-MAD, 6 runs (114 atoms): 1,248 to 3,515 s each on 4 vCPUs (AMD EPYC, Intel Xeon).", "r²SCAN relaxation of the glass in our DFT code, 6 runs (114 atoms): 141 to 385 s each on 16 vCPUs (AMD EPYC).", "levels of the glass in our DFT code, once with HSE06 and twice with dielectric-dependent PBE0, 6 runs (114 atoms): 635 to 1,113 s each on 16 vCPUs (AMD EPYC, Intel Xeon).", "melt and quench of the insulator on the channel with PET-MAD, 10 runs (234 atoms): 685 to 1,443 s each on 16 vCPUs (AMD EPYC, Intel Xeon).", "r²SCAN relaxation of the stack in our DFT code, 10 runs (234 atoms): 207 to 886 s each on 16 vCPUs (AMD EPYC, Intel Xeon)."]}